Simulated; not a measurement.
{"formula": "BeO", "space_group": "P4_2/mnm", "property": "point defect", "of": {"defect": "Li on Be's site"}, "method": {"name": "DD-RSH-CAM supercell at one k-point, with the atoms held where r²SCAN left them after a search in PBEsol, and corrected for its size", "program": "VASP 6.6.1, with our DFT code for the band gap and the permittivities, and pydefect 0.10.1 for the correction", "known_error": "Four deep acceptors' levels were 0.4 to 1.2 eV deeper than measured."}, "notes": ["Charges from +1 to −1 were calculated, in a supercell of 128 atoms whose images lie 10.7 Å apart. There, at one mean-value k-point, away from Γ, VASP relaxed seven defect structures with PBEsol, and then, with r²SCAN, the best at each charge that the defect held. A relaxation stops, often at its first step in the second functional, once it is predicted to gain under 4 meV more in the first or 8 meV in the second, and that gain is counted. One that runs out of steps may have up to 50 meV left. The size correction (after Kumagai and Oba) uses a static permittivity of 5.7 to 7.3 by axis.", "Only the nearest neighbours are listed, so longer bonds may be left out.", "In our tests on nine oxides of Zn, Cd or main-group metals, DD-RSH-CAM's gap was always wider than the measured one, by 0.7 eV on average. So this gap may be too wide, and levels may lie nearer one edge or both than is given.", "The remaining notes are on the crystal's structure and ground state.", "A real form can lie above another if it is made at high pressure or temperature. DFT can also misrank two forms, as r²SCAN puts rutile above anatase, and hcp Co above bcc.", "The gap in r²SCAN is typically 20 to 30% too narrow, by our tests."], "caution": "The crystal's structure or ground state is in some doubt; see the notes after the results.", "values": {"host_band_gap_eV": 11.34, "stable_charges": [0, -1], "further_charges_may_be_stable": true, "transition_levels": [{"charges": "0/-1", "above_valence_band_eV": 2.63, "below_conduction_band_eV": 8.71}]}, "structure": {"cell": {"a": 4.604, "c": 2.683}, "sites": [["Be", "4f", 0.1733, 0.1733, 0], ["O", "4g", 0.1889, 0.8111, 0]], "relaxed_in": "r²SCAN", "starting_structure": "a calculated one from the Materials Project"}, "ground_state": {"method": "r²SCAN", "program": "our DFT code", "energy_above_hull_meV_per_atom": 15, "magnetic_order": "none"}, "notes_on_the_results": {"notes": ["VASP then ran DD-RSH-CAM on three of the defect's structures and on the perfect cell, with the atoms held. Those are the states that were stable in r²SCAN or might become so, and the hybrid hasn't tested any other charge. The valence-band top is the perfect cell's highest level, moved by r²SCAN's step from its k-point to the true top, and the gap of 11.3 eV is DD-RSH-CAM's by our DFT code. DD-RSH-CAM's share of exact exchange falls from 100% at short range to 35% at long range, which is the inverse of the crystal's electronic permittivity, and is half way between at 0.3 Å.", "As the Fermi level rises through the gap, the defect's charge goes from 0 to −1. (0/−1) lies 2.63 eV above the valence-band top and 8.71 eV below the conduction-band bottom. No positive state was found to be stable in the gap (but no starting structure put a second hole into the first one's distortion).", "Counting from the valence-band top, the study from r²SCAN's energies, in HSE06's gap of 9.1 eV, has (0/−1) at 1.94 eV. That puts (0/−1) 7.20 eV below HSE06's conduction-band bottom. That study's energy at a charge of 0 isn't plain r²SCAN's, whose self-interaction tends to spread a carrier. The trapped hole's energy is taken from its orbital, as calculated in the same structure without that carrier.", "At a charge of −1, it has 4 O at 1.77 to 1.85 Å, where Be had 4 O at 1.61 to 1.67 Å. At a charge of 0, with one unpaired electron and 80% of the atoms' spin on one O, it has 3 O at 1.73 to 1.77 Å, where Be had 4 O at 1.61 to 1.67 Å (of which 1 O is now 2.26 Å away), and lies 0.4 Å off the site.", "With self-interaction taken out, the study in r²SCAN traps a hole 1.94 eV from the valence-band top, at a charge of 0. Methods can differ by half an eV or more on such a carrier, even on one structure.", "The remaining notes are on the crystal's structure and ground state.", "The crystal lies 15 meV per atom above another structure of this formula, a measured one (COD 9008861) in space group P6_3mc."]}, "run_times": {"this_property": ["Our DFT code, r²SCAN DFPT permittivity and Born charges with their ground state (8 atoms, 160 k-points, further k-points of its own for the field's response): 5 s on 4 vCPUs (AMD EPYC).", "Our DFT code, RPA@r²SCAN dielectric matrix at one q-point with its ground state (8 atoms, 8 k-points, 511 empty bands, 150 eV screening cutoff): 4 s on 4 vCPUs (AMD EPYC).", "Our DFT code, DD-RSH-CAM single point (8 atoms, 108 k-points): 7 s on 16 vCPUs (AMD EPYC).", "Our DFT code, DD-RSH-CAM's screened stand-in single point with band energies (8 atoms, 108 k-points, bands at 1 k-point): 8 s on 16 vCPUs (AMD EPYC).", "Our DFT code, r²SCAN single point (8 atoms, 160 k-points): 4 s on 4 vCPUs (AMD EPYC).", "Our DFT code, HSE06 single point with band energies (8 atoms, 108 k-points, bands at 1 k-point): 7 s on 16 vCPUs (AMD EPYC).", "Our DFT code, r²SCAN single point with band energies (8 atoms, 539 k-points, bands at 4 k-points): 5 s on 4 vCPUs (AMD EPYC).", "Our DFT code, r²SCAN DFPT Γ-point phonons, permittivity and Born charges with their ground state (8 atoms, 160 k-points, further k-points of its own for the field's response): 12 s on 4 vCPUs (AMD EPYC).", "pydefect, finite-size charge corrections, 16 runs: 1 to 3 s each on 4 vCPUs, summing to 37 s.", "Its runs, timed or not, include those on the perfect crystal, and the semilocal search for the defect's structures."]}}